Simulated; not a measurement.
{"material": "amorphous Hf₀.₇B₀.₃O₁.₈₅ on monolayer WSe₂", "family": "amorphous insulators on monolayer channels", "design": {"channel": "WSe2", "host": "Hf", "guest": "B", "share": 0.3, "nitrogen": 0}, "what": "one cell of amorphous Hf₀.₇B₀.₃O₁.₈₅", "formula": "Hf28B12O74", "method": "Quenched from the melt with the learned potential PET-MAD, which also gave the vibrations, and relaxed with its cell in r²SCAN (our DFT code). The gap with vibrations is from one snapshot, so its difference from the gap at rest is noisy. A gap is at Γ. It passes over one filled level for every 20 anions, and up to as many empty ones that are spread over fewer than ten atoms. The optical permittivity is from r²SCAN in VASP.", "check_against_measurements": {"summary": "This method failed its check, against 20 barriers for holes by photoemission on MoS₂ and WS₂ of one or more layers. A change of insulator was 1.31 eV off (root mean square), where 0.5 was allowed and predicting no change gives 1.28. The values were 1.0 eV off, and the worst, one each of TiO₂ and ZnO, 2.5 eV. Three changes of channel on silica were 0.95 eV off, against 0.57. Six conduction edges by internal photoemission were from 0.4 eV too low to 1.4 eV too high. These figures are from before hydrogen was tethered to the anions in the melt. The channel's gap, which the barrier for electrons subtracts, is unchecked, as are the density, the permittivity and the bonds.", "properties": {}}, "caveats": ["By our own rule, a cell is partly crystallised if its cations' strongest Bragg peak is over half a perfect crystal's. Glassy ones have 0.15 to 0.4 of it, and some lie between.", "The hybrid's gaps of these glasses can miss those of real films by about 2 eV either way. Silica's is 9.9 eV against a measured 8.9 (Afanas'ev and Stesmans, 2000)."], "quench_ps": 14.1, "partly_crystallised": false, "density_g_cm3": 7.08, "optical_permittivity_zz": 3.594, "gap_ev": {"r2scan": 4.749, "hse06": 5.881, "dielectric_dependent_pbe0": 6.916, "dielectric_dependent_pbe0_with_vibrations": 6.503}, "cations": {"B": {"anions_around": 3.0, "median_bond_angstrom": 1.367}, "Hf": {"anions_around": 6.179, "median_bond_angstrom": 2.106}}, "largest_force_left_ev_angstrom": 0.054, "structure_from_learned_potential": {"lattice_angstrom": [[11.419, 0.0, 0.0], [0.0, 11.419, 0.0], [0.0, 0.0, 11.419]], "sites_fractional": [["B", 0.5743, 0.6535, 0.1744], ["O", 0.2673, 0.1158, 0.2052], ["O", 0.487, 0.9914, 0.9102], ["O", 0.2115, 0.7665, 0.5389], ["O", 0.3978, 0.6326, 0.5915], ["O", 0.7972, 0.3441, 0.1084], ["B", 0.8256, 0.4101, 0.006], ["B", 0.1807, 0.706, 0.4424], ["O", 0.6067, 0.5594, 0.1087], ["Hf", 0.647, 0.3531, 0.4833], ["O", 0.3857, 0.1573, 0.0102], ["O", 0.0788, 0.2854, 0.553], ["Hf", 0.9287, 0.3434, 0.2439], ["Hf", 0.632, 0.8903, 0.494], ["O", 0.6791, 0.9958, 0.1352], ["O", 0.5418, 0.5441, 0.7751], ["O", 0.5147, 0.2299, 0.4526], ["Hf", 0.5761, 0.8985, 0.0414], ["O", 0.0623, 0.3014, 0.1416], ["O", 0.1186, 0.5996, 0.4726], ["Hf", 0.2458, 0.9399, 0.1539], ["B", 0.4363, 0.1075, 0.1106], ["O", 0.1928, 0.482, 0.6426], ["O", 0.5721, 0.349, 0.6611], ["B", 0.2115, 0.0196, 0.6262], ["Hf", 0.3071, 0.7957, 0.91], ["O", 0.734, 0.4424, 0.9412], ["O", 0.1776, 0.7314, 0.3298], ["O", 0.6777, 0.9476, 0.3417], ["O", 0.6033, 0.7617, 0.1375], ["O", 0.2327, 0.1256, 0.6867], ["O", 0.0432, 0.6004, 0.8115], ["O", 0.9755, 0.1266, 0.9341], ["O", 0.5388, 0.8182, 0.6961], ["Hf", 0.3294, 0.0704, 0.8594], ["Hf", 0.8061, 0.6662, 0.5945], ["O", 0.6666, 0.8647, 0.8864], ["O", 0.6645, 0.7029, 0.4888], ["O", 0.5094, 0.4752, 0.4899], ["Hf", 0.1724, 0.4124, 0.4781], ["Hf", 0.1231, 0.6461, 0.6704], ["O", 0.5706, 0.3707, 0.2799], ["Hf", 0.4225, 0.2771, 0.3005], ["O", 0.9504, 0.9468, 0.8218], ["O", 0.0733, 0.8863, 0.1546], ["O", 0.1713, 0.9965, 0.3331], ["Hf", 0.5858, 0.9967, 0.7651], ["B", 0.7342, 0.9847, 0.2401], ["O", 0.9457, 0.0129, 0.4839], ["O", 0.9695, 0.7414, 0.6279], ["B", 0.9962, 0.854, 0.062], ["Hf", 0.9251, 0.1884, 0.5142], ["Hf", 0.0537, 0.2794, 0.9561], ["Hf", 0.0556, 0.5849, 0.9809], ["O", 0.4526, 0.1309, 0.7435], ["Hf", 0.1942, 0.3052, 0.7207], ["O", 0.9437, 0.791, 0.3393], ["O", 0.7737, 0.8603, 0.6055], ["Hf", 0.697, 0.4377, 0.7556], ["Hf", 0.4101, 0.1459, 0.568], ["B", 0.2454, 0.0919, 0.3211], ["O", 0.3084, 0.1522, 0.4023], ["Hf", 0.9889, 0.9518, 0.3213], ["O", 0.2367, 0.953, 0.9768], ["O", 0.7608, 0.2266, 0.5138], ["O", 0.3365, 0.3899, 0.7987], ["O", 0.1122, 0.9615, 0.6347], ["O", 0.2166, 0.2178, 0.8916], ["O", 0.4683, 0.7468, 0.9334], ["O", 0.3109, 0.9856, 0.5634], ["O", 0.9313, 0.9457, 0.0238], ["O", 0.4658, 0.8196, 0.4715], ["O", 0.5023, 0.1748, 0.1818], ["O", 0.2869, 0.3968, 0.3495], ["O", 0.7862, 0.4073, 0.3735], ["O", 0.7519, 0.6345, 0.7601], ["Hf", 0.3628, 0.8127, 0.6237], ["O", 0.8707, 0.5378, 0.2482], ["O", 0.222, 0.6592, 0.9932], ["Hf", 0.1946, 0.435, 0.1903], ["Hf", 0.616, 0.3923, 0.1096], ["O", 0.0476, 0.3393, 0.7964], ["O", 0.9409, 0.4347, 0.9864], ["O", 0.5137, 0.3604, 0.979], ["O", 0.7177, 0.0983, 0.788], ["O", 0.7951, 0.2895, 0.7578], ["O", 0.9467, 0.2084, 0.3414], ["O", 0.9913, 0.7438, 0.0205], ["O", 0.7443, 0.4867, 0.5937], ["O", 0.0752, 0.5709, 0.1613], ["O", 0.259, 0.7133, 0.7584], ["O", 0.429, 0.9855, 0.1265], ["B", 0.9512, 0.0087, 0.9234], ["Hf", 0.5074, 0.6436, 0.4442], ["O", 0.181, 0.4261, 1.0], ["O", 0.3024, 0.576, 0.1697], ["O", 0.3252, 0.317, 0.5792], ["O", 0.8507, 0.0095, 0.2456], ["Hf", 0.3452, 0.3337, 0.9721], ["O", 0.8805, 0.5882, 0.4435], ["Hf", 0.0151, 0.6362, 0.3146], ["B", 0.8333, 0.5151, 0.3602], ["Hf", 0.9394, 0.9302, 0.6533], ["B", 0.2804, 0.6677, 0.1042], ["O", 0.5161, 0.6382, 0.2771], ["O", 0.8914, 0.1169, 0.679], ["O", 0.3292, 0.9133, 0.773], ["O", 0.0608, 0.4324, 0.3357], ["B", 0.8012, 0.172, 0.7432], ["O", 0.557, 0.0231, 0.5823], ["O", 0.3175, 0.7818, 0.1192], ["Hf", 0.4297, 0.4627, 0.6592], ["Hf", 0.6011, 0.7129, 0.8189], ["O", 0.3425, 0.3449, 0.1475]]}, "structure_after_r2scan": {"lattice_angstrom": [[11.463, 0.069, -0.217], [0.069, 10.968, -0.058], [-0.217, -0.058, 11.778]], "sites_fractional": [["B", 0.5975, 0.6527, 0.1848], ["O", 0.3401, 0.0955, 0.2724], ["O", 0.494, 0.0024, 0.9018], ["O", 0.2048, 0.742, 0.5483], ["O", 0.4093, 0.6349, 0.6081], ["O", 0.7957, 0.334, 0.0988], ["B", 0.8163, 0.407, 0.0013], ["B", 0.2182, 0.6678, 0.4556], ["O", 0.6572, 0.5502, 0.1524], ["Hf", 0.6392, 0.3515, 0.4734], ["O", 0.407, 0.1866, 0.9865], ["O", 0.0622, 0.2783, 0.5512], ["Hf", 0.9286, 0.319, 0.2335], ["Hf", 0.6223, 0.8939, 0.4914], ["O", 0.6757, 0.9936, 0.1396], ["O", 0.5461, 0.5338, 0.7845], ["O", 0.4958, 0.2234, 0.4463], ["Hf", 0.5774, 0.9005, 0.0326], ["O", 0.0546, 0.2898, 0.1287], ["O", 0.1317, 0.5777, 0.4389], ["Hf", 0.2611, 0.9573, 0.155], ["B", 0.4586, 0.1328, 0.0824], ["O", 0.1665, 0.4792, 0.6282], ["O", 0.5756, 0.343, 0.6542], ["B", 0.2039, 0.0203, 0.6339], ["Hf", 0.301, 0.795, 0.9007], ["O", 0.7254, 0.4279, 0.9296], ["O", 0.3063, 0.6655, 0.3869], ["O", 0.6589, 0.948, 0.3398], ["O", 0.6007, 0.7532, 0.1195], ["O", 0.2206, 0.1286, 0.697], ["O", 0.0535, 0.6274, 0.831], ["O", 0.9659, 0.1381, 0.9055], ["O", 0.5352, 0.8242, 0.7028], ["Hf", 0.33, 0.0811, 0.8568], ["Hf", 0.7898, 0.6612, 0.5821], ["O", 0.6698, 0.8621, 0.8893], ["O", 0.6444, 0.7047, 0.4929], ["O", 0.5007, 0.4749, 0.4921], ["Hf", 0.1789, 0.3794, 0.4706], ["Hf", 0.1126, 0.6434, 0.6797], ["O", 0.5662, 0.3717, 0.2914], ["Hf", 0.4195, 0.2729, 0.2929], ["O", 0.9472, 0.9387, 0.8156], ["O", 0.0805, 0.919, 0.1457], ["O", 0.1684, 0.0169, 0.3176], ["Hf", 0.5854, 0.0043, 0.7616], ["B", 0.7226, 0.9595, 0.2427], ["O", 0.9492, 0.0018, 0.4815], ["O", 0.96, 0.7268, 0.6215], ["B", 0.9962, 0.877, 0.0646], ["Hf", 0.9133, 0.1812, 0.504], ["Hf", 0.0469, 0.2898, 0.947], ["Hf", 0.0492, 0.5989, 0.9933], ["O", 0.4466, 0.1398, 0.7401], ["Hf", 0.1841, 0.3156, 0.7235], ["O", 0.0234, 0.7939, 0.3468], ["O", 0.7691, 0.8645, 0.5979], ["Hf", 0.702, 0.4362, 0.7466], ["Hf", 0.4039, 0.1497, 0.5707], ["B", 0.2504, 0.1002, 0.3479], ["O", 0.2544, 0.1846, 0.4325], ["Hf", 0.9921, 0.9665, 0.317], ["O", 0.2501, 0.9602, 0.9785], ["O", 0.7468, 0.2111, 0.5023], ["O", 0.3272, 0.4041, 0.8008], ["O", 0.1117, 0.95, 0.6434], ["O", 0.21, 0.2288, 0.895], ["O", 0.4633, 0.752, 0.9283], ["O", 0.2984, 0.9914, 0.5655], ["O", 0.9311, 0.9677, 0.0141], ["O", 0.4554, 0.8301, 0.4827], ["O", 0.5236, 0.2057, 0.1536], ["O", 0.2954, 0.3984, 0.3423], ["O", 0.7851, 0.3914, 0.368], ["O", 0.745, 0.6334, 0.7469], ["Hf", 0.3584, 0.8124, 0.6267], ["O", 0.8788, 0.5128, 0.2443], ["O", 0.2171, 0.6843, 0.0116], ["Hf", 0.192, 0.4302, 0.1945], ["Hf", 0.6157, 0.3829, 0.1251], ["O", 0.0446, 0.3645, 0.797], ["O", 0.9292, 0.4469, 0.988], ["O", 0.4886, 0.4238, 0.0193], ["O", 0.7264, 0.0987, 0.7813], ["O", 0.8081, 0.2914, 0.7439], ["O", 0.9369, 0.1701, 0.3269], ["O", 0.9811, 0.7576, 0.0403], ["O", 0.7416, 0.4795, 0.5815], ["O", 0.0811, 0.5809, 0.1743], ["O", 0.2589, 0.7062, 0.7587], ["O", 0.4373, 0.0112, 0.1051], ["B", 0.9464, 0.0142, 0.9082], ["Hf", 0.4766, 0.6451, 0.4321], ["O", 0.1685, 0.4409, 0.005], ["O", 0.3092, 0.5659, 0.1591], ["O", 0.3217, 0.324, 0.59], ["O", 0.8394, 0.9351, 0.2506], ["Hf", 0.3354, 0.365, 0.9752], ["O", 0.8588, 0.5964, 0.4222], ["Hf", 0.0091, 0.6237, 0.3197], ["B", 0.8273, 0.5028, 0.3478], ["Hf", 0.9377, 0.9223, 0.6489], ["B", 0.2816, 0.6753, 0.1178], ["O", 0.5388, 0.6528, 0.2821], ["O", 0.8904, 0.1103, 0.6648], ["O", 0.3247, 0.9181, 0.7721], ["O", 0.0647, 0.3955, 0.3275], ["B", 0.8083, 0.1691, 0.7334], ["O", 0.5517, 0.0303, 0.5863], ["O", 0.3139, 0.7892, 0.1611], ["Hf", 0.4357, 0.4626, 0.662], ["Hf", 0.5995, 0.7119, 0.818], ["O", 0.3101, 0.3088, 0.1428]]}, "run_times": ["r²SCAN and HSE06 on the channel in our DFT code, 2 runs (3 to 12 atoms): 24 to 45 s each on 16 vCPUs (AMD EPYC, Intel Xeon).", "melt, quench and vibrations of the glass with PET-MAD, 6 runs (114 atoms): 2,538 to 2,713 s each on 4 vCPUs (AMD EPYC).", "r²SCAN relaxation of the glass in our DFT code, 6 runs (114 atoms): 170 to 969 s each on 16 vCPUs (AMD EPYC, Intel Xeon).", "levels of the glass in our DFT code, once with HSE06 and twice with dielectric-dependent PBE0, 6 runs (114 atoms): 505 to 909 s each on 16 vCPUs (AMD EPYC, Intel Xeon).", "melt and quench of the film with PET-MAD, 16 runs (143 atoms): 2,099 to 2,759 s each on 4 vCPUs (AMD EPYC).", "relaxation of the sheet on the film with PET-MAD and D3, 16 runs (179 atoms): 391 to 828 s each on 4 vCPUs (AMD EPYC, Intel Xeon).", "r²SCAN+rVV10 relaxation of the stack in our DFT code, 16 runs (179 atoms): 109 to 521 s each on 16 vCPUs (AMD EPYC, Intel Xeon)."]}